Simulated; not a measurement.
{"formula": "K2LiInF6", "space_group": "Fm-3m", "property": "effective masses", "method": {"name": "r²SCAN without spin–orbit coupling or phonons, as the bare bands' conductivity masses, averaged over each edge's carriers at 300 K", "program": "The DFT code and BoltzTraP2 26.3.1", "known_error": "We have no test on bands as narrow as its holes', whose masses depend strongly on the functional, and whose real carriers often hop as small polarons, while in our tests the electrons' masses of 12 semiconductors were 8% off HSE06's."}, "notes": ["The distance to the next band is the least at one k-point, among the states within 0.1 eV of the edge.", "The remaining notes are on the crystal's structure and ground state.", "The gap of a halide in r²SCAN is typically 25 to 35% too narrow, by our tests."], "structure": {"cell": {"a": 8.207}, "sites": [["K", "8c", 0.25, 0.25, 0.25], ["Li", "4a", 0, 0, 0], ["In", "4b", 0.5, 0.5, 0.5], ["F", "24e", 0.2477, 0, 0]], "relaxed_in": "r²SCAN", "starting_structure": "a calculated one from the Materials Project"}, "values": {"electron_mass_mₑ": 0.71, "electron_density_of_states_mass_mₑ": 0.7, "effective_density_of_conduction_states_at_300_K_per_cm3": 1.5e+19, "conduction_bottom_at": "Γ", "distance_to_the_next_conduction_band_eV": 3.86, "hole_mass_mₑ": 6.5, "hole_density_of_states_mass_mₑ": 26, "effective_density_of_valence_states_at_300_K_per_cm3": 3.4e+21, "valence_top_at": "Γ", "distance_to_the_next_valence_band_eV": 0.0}, "ground_state": {"method": "r²SCAN", "program": "dft", "energy_above_hull_meV_per_atom": 0, "magnetic_order": "none"}, "notes_on_the_results": {"notes": ["Three bands meet at the valence top, to within 5 meV."]}, "run_times": {"this_property": ["r²SCAN single point with band energies, 3 runs (10 atoms, 4×4×4 k-mesh): from 3 s (bands at 20 k-points) to 11 s (bands at 112 k-points) on 4 vCPUs (AMD EPYC), summing to 22 s.", "r²SCAN single point with band energies, 3 runs (10 atoms, 4×4×4 k-mesh): from 6 s (bands at 250 k-points) to 7 s (bands at 320 k-points) on 16 vCPUs, summing to 19 s.", "BoltzTraP2, band interpolation and Boltzmann transport (10 atoms, 9 bands, 391 irreducible k-points): 15 s on 4 vCPUs (Intel Xeon).", "Together these used 7.5 vCPU-minutes."]}}